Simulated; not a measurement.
{"title": "On amorphous ZrF₄, AlCl(CH₃)₂ hands one Cl to one Zr atom, and leaves with one of the surface's halogen atoms", "sort": "barrier of a ligand exchange", "process": "A model of a step in thermal atomic layer etching. Materials and reagents are varied systematically, so this pair needn't be a known or workable etch.", "equation": "F* + AlCl(CH₃)₂ → Cl* + AlF(CH₃)₂", "notation": "A star marks what is bound to the surface. Each gas is the one written molecule, though some would condense or form dimers, as those of Al and Ga do strongly.", "surface": "amorphous ZrF₄. The reacting atom is one of the top Zr atoms, chosen for its low coordination. It starts with 6 F as neighbours, of which 1 F is terminal. Only paths that hand the ligand to that atom were searched.", "series": [{"series": "On fluorides and fluorinated surfaces, AlCl(CH₃)₂ hands one Cl to a metal atom, and leaves with one of the surface's halogen atoms", "what_changes": "the surface", "here": "amorphous ZrF₄"}, {"series": "On surfaces of ZrF₄, AlCl(CH₃)₂ hands one Cl to a metal atom, and leaves with one of the surface's halogen atoms", "what_changes": "the face or the site", "here": "amorphous ZrF₄"}, {"series": "On amorphous ZrF₄, a reagent hands one Cl to one Zr atom, and leaves with one of the surface's halogen atoms", "what_changes": "the reagent", "here": "AlCl(CH₃)₂"}, {"series": "On amorphous ZrF₄, a compound of Al hands one Cl to one Zr atom, and leaves with one of the surface's halogen atoms", "what_changes": "the ligands that stay", "here": "AlCl(CH₃)₂"}, {"series": "On amorphous ZrF₄, Al(CH₃)₂L hands one L to one Zr atom, and leaves with one of the surface's halogen atoms", "what_changes": "the ligand L", "here": "Cl"}], "method": {"slab": "The slab is the lowest of 16 melts that were quenched within about 25 ps by the learned potential PET-MAD with D3(BJ). Both its sides were relaxed in r²SCAN+rVV10 before its lowest atoms were held. For this record DFT relaxed all but the 29 held atoms of the slab's 105 (Zr₂₁F₈₄), in a periodic cell of 11.80 by 11.80 Å at 90° (1.39 nm²) that is 27.5 Å high.", "dft": "Plane-wave PAW DFT, with a cutoff of 570 eV (around which the plane waves fade out), the Γ point alone, Gaussian smearing of 0.02 eV and a dipole correction. Each gas is one molecule in a box, at the same cutoff. Structures were converged on r²SCAN+rVV10's own forces, to 0.03 eV/Å unless a doubt says otherwise, by our optimiser, in which a learned potential only chooses the next point. Each energy is then a single point with a search for lower electronic states, magnetic ones included. The values in HSE06-D3(BJ), rev-vdW-DF2, RPBE and ωB97M-V are such single points on r²SCAN+rVV10's structures, and not those methods' own minima or saddles. RPBE has no dispersion term, so can put a state that dispersion binds, as it does a large adsorbed molecule, far too high.", "search": "Paths were searched with the potential PET-MAD (PET-MAD-S 1.6, learned from r²SCAN without spin), with D3(BJ) added. From 15 choices of reacting atoms it relaxed 224 poses with the bonds half made, tried to climb from 44 of them to saddles, and drove the bonds from 20 other starts, and found 26 paths, repeats included. The choices were of these sorts: Al goes to a terminal F of the same Zr atom; Al goes to a bridging F of the same Zr atom; Al goes to a terminal F that isn't bonded to that Zr atom. 5 of the lowest paths were then tried in DFT. The record gives one that runs downhill from the gas if there is one, and otherwise the lowest, preferring those without side reactions. Each saddle has a negative curvature in DFT, and was followed down on both sides. A lower path, or another reaction altogether, may exist. Any barrier between the gas and the path's start wasn't searched for in DFT. Where a path's products lie above its saddle, it was ranked mostly by their energy in the potential. The potential also searched for deeper bound states, from about 30 starts in which the ligand had already passed.", "zero_point_terms": "They are harmonic, from the vibrations of 17 atoms at and around the reacting bonds, with all the others held.", "warnings": "The optimiser's points go through the program's interface for dynamics, which can warn of a trajectory's energy whenever the search jumps to an unrelated structure. A real change of electronic state at a given structure shows against its single point, and is then listed as a doubt."}, "known_errors": ["This sort missed our check against the temperatures at which chlorosilanes begin to exchange Cl for F on fluoride powders, which tests only an order. Over 14 cases, the path's highest point over the free reagent in r²SCAN+rVV10 put 16 of 22 like pairs (73%) in the measured order, where the mark was 75% and chance gives 50%. No other reagent or sort of surface was tested. Si(CH₃)₄, which doesn't react, lay above SiCl₄ on 5 of the 5 fluorides that have both values, where the mark was 5 of 6. No single step's measured barrier was found.", "A search with twice the effort and another seed led DFT to a highest saddle or a product over 0.1 eV lower in 8 of 28 repeated cases (by up to 1.19 eV), and to another sort of outcome in 3. On bare oxides alone, it found a lower one in 4 of 7. A finer k-mesh changed 14 cases' energies by 0.003 eV on average (0.4% of their mean size), and by at most 0.01.", "Molecules and crystals passed our check of the changes between like cases, against measured or tabulated enthalpies, which include the vibrations that these energies lack. r²SCAN+rVV10's mean errors, with their shares of the enthalpies' mean size, were 0.17 eV (5%) for 19 sublimations of halides, 0.10 eV (9%) for 13 gaseous dimers and adducts, 0.31 eV (33%) for 9 gas reactions that each exchange two to four F for Cl (half of it from InF₃ alone) and 0.33 eV (35%) for 4 reactions that form gaseous acetylacetonates. In the first two groups its values mostly lie above the enthalpies. On r²SCAN+rVV10's structures the four shares were 4, 8, 50 and 52% in HSE06-D3(BJ); 11, 10, 39 and 46% in rev-vdW-DF2; 43, 42, 41 and 53% in RPBE; 4, 5, 35 and 24% in ωB97M-V.", "Energies are electronic ones, extrapolated to no smearing, with no zero-point, thermal or entropy terms and no spin–orbit coupling. They hold for this slab and coverage, and the slab's size wasn't varied for this case."], "doubts": ["An amorphous surface has many unlike sites, and this is one site of one small model."], "reacting_bonds": {"site_and_mechanism": "Al goes to a terminal F of the same Zr atom", "bonds_to_form": ["Cl107–Zr91", "Al106–F26"], "bonds_to_break": ["Al106–Cl107"], "bonds_free_to_break_or_stay": ["F26–Zr91"]}, "outcome": "One saddle was found on the path. This path's largest rise is from the adsorbed complex to the products apart. Off this path, a larger rise is the leaving molecule's desorption (with any later settling of the surface), after the exchange, from the most strongly bound state that a separate search found.", "values": [{"quantity": "barrier", "definition": "The energy of the saddle less that of the adsorbed complex. The path itself starts 0.18 eV above the latter, and no barrier between those two was calculated.", "eV": {"r²SCAN+rVV10": 0.53, "HSE06-D3(BJ)": 0.54, "rev-vdW-DF2": 0.42, "RPBE": 0.21, "ωB97M-V": 0.52}, "agreement": "The slab's 4 methods with dispersion span 0.12 eV, or 23% of r²SCAN+rVV10's value.", "zero_point_term_to_add_eV": {"r²SCAN+rVV10": -0.02}}, {"quantity": "saddle's energy from the gas", "definition": "The energy of the saddle less that of the reactants apart. It's negative where the saddle lies below the gas's level.", "eV": {"r²SCAN+rVV10": -1.11, "HSE06-D3(BJ)": -1.0, "rev-vdW-DF2": -0.86, "RPBE": 0.03, "ωB97M-V": -1.08}, "agreement": "The slab's 4 methods with dispersion agree on the sign, and span 0.25 eV, or 23% of r²SCAN+rVV10's value.", "zero_point_term_to_add_eV": {"r²SCAN+rVV10": 0.05}}, {"quantity": "reverse barrier", "definition": "The energy of the saddle less that of the path's end.", "eV": {"r²SCAN+rVV10": 0.46, "HSE06-D3(BJ)": 0.41, "rev-vdW-DF2": 0.36, "RPBE": 0.24, "ωB97M-V": 0.41}, "agreement": "The slab's 4 methods with dispersion span 0.10 eV, or 22% of r²SCAN+rVV10's value.", "zero_point_term_to_add_eV": {"r²SCAN+rVV10": -0.02}}, {"quantity": "largest rise", "definition": "Each method's own largest rise from one state to a later one, between the reactants and the products, among the path's states that it calculated. In r²SCAN+rVV10 it's from the adsorbed complex to the products apart.", "eV": {"r²SCAN+rVV10": 1.68, "HSE06-D3(BJ)": 1.57, "rev-vdW-DF2": 1.32, "RPBE": 0.34, "ωB97M-V": 1.66}, "agreement": "The slab's 4 methods with dispersion span 0.36 eV, or 21% of r²SCAN+rVV10's value.", "zero_point_term_to_add_eV": {"r²SCAN+rVV10": -0.07}}, {"quantity": "adsorption energy", "definition": "The energy of the adsorbed complex less that of the reactants apart. It's negative where the gas binds. That state is a chemically bound adduct, with Al106–F24 formed. Only places near the reacting sites were searched.", "eV": {"r²SCAN+rVV10": -1.64, "HSE06-D3(BJ)": -1.54, "rev-vdW-DF2": -1.29, "RPBE": -0.18, "ωB97M-V": -1.6}, "agreement": "The slab's 4 methods with dispersion agree on the sign, and span 0.35 eV, or 21% of r²SCAN+rVV10's value. RPBE, without dispersion, has the same sign as r²SCAN+rVV10.", "zero_point_term_to_add_eV": {"r²SCAN+rVV10": 0.07}}, {"quantity": "reaction energy", "definition": "The energy of the products apart less that of the reactants apart. It's negative where the step releases energy. The surface after was relaxed from this path's end, and may not be in its lowest form.", "eV": {"r²SCAN+rVV10": 0.04, "HSE06-D3(BJ)": 0.04, "rev-vdW-DF2": 0.03, "RPBE": 0.13, "ωB97M-V": 0.06}, "agreement": "The slab's 4 methods with dispersion agree on the sign, and span 0.03 eV. RPBE, without dispersion, has the same sign as r²SCAN+rVV10.", "zero_point_term_to_add_eV": {"r²SCAN+rVV10": 0.0}}, {"quantity": "reaction energy before anything leaves", "definition": "The energy of the path's end less that of the reactants apart.", "eV": {"r²SCAN+rVV10": -1.57, "HSE06-D3(BJ)": -1.41, "rev-vdW-DF2": -1.22, "RPBE": -0.21, "ωB97M-V": -1.49}, "agreement": "The slab's 4 methods with dispersion agree on the sign, and span 0.35 eV, or 22% of r²SCAN+rVV10's value. RPBE, without dispersion, has the same sign as r²SCAN+rVV10.", "zero_point_term_to_add_eV": {"r²SCAN+rVV10": 0.06}}, {"quantity": "desorption energy of what leaves", "definition": "The energy of the products apart less that of the path's end. It includes the surface's relaxation afterwards, and no barrier to it was searched for.", "eV": {"r²SCAN+rVV10": 1.61, "HSE06-D3(BJ)": 1.44, "rev-vdW-DF2": 1.26, "RPBE": 0.34, "ωB97M-V": 1.55}, "agreement": "The slab's 4 methods with dispersion agree on the sign, and span 0.35 eV, or 22% of r²SCAN+rVV10's value. RPBE, without dispersion, has the same sign as r²SCAN+rVV10.", "zero_point_term_to_add_eV": {"r²SCAN+rVV10": -0.06}}, {"quantity": "energy of the deepest bound state that a separate search found", "definition": "From the reactants apart. The potential proposed it, and DFT relaxed it. The way into it wasn't calculated. In it the exchange is done, and the molecule that is to leave is still adsorbed. It has the bonds F24–Al106 1.84, F26–Zr91 2.10, F26–Al106 1.82, Zr91–Cl107 2.34, Al106–C108 1.93 and Al106–C112 1.94 Å.", "eV": {"r²SCAN+rVV10": -1.9, "HSE06-D3(BJ)": -1.76, "rev-vdW-DF2": -1.51, "RPBE": -0.4, "ωB97M-V": -1.84}, "agreement": "The slab's 4 methods with dispersion agree on the sign, and span 0.39 eV, or 21% of r²SCAN+rVV10's value. RPBE, without dispersion, has the same sign as r²SCAN+rVV10."}, {"quantity": "rise from that state", "definition": "The energy of the leaving gas and the surface after the step, less that state's. It is the leaving molecule's desorption (with any later settling of the surface), after the exchange, from the most strongly bound state that a separate search found. It matters only if the molecule reaches that state. The other values count from the path's own states.", "eV": {"r²SCAN+rVV10": 1.94, "HSE06-D3(BJ)": 1.79, "rev-vdW-DF2": 1.54, "RPBE": 0.53, "ωB97M-V": 1.9}, "agreement": "The slab's 4 methods with dispersion span 0.40 eV, or 21% of r²SCAN+rVV10's value."}], "rate_constants": {"about": "log₁₀ of rates in s⁻¹ over one saddle at one site, by harmonic transition-state theory. Each takes its method's energies, and r²SCAN+rVV10's quantum vibrations of the atoms that the zero-point terms cover, with those under 50 cm⁻¹ raised to that. The spread is that of the methods with dispersion. It isn't the whole error, since tunnelling, other paths, anharmonic motion and the other atoms' entropy are left out. None is given where a barrier is too low for the theory, or from a molecule that the method binds by under 3kT. They haven't been checked against measurements, and aren't rates of growth or etching.", "tables": [{"of": "From the adsorbed complex over the saddle. The molecule can desorb instead, so this doesn't rank gases by how readily they react. The products lie above this saddle, so the whole step can be far slower.", "rates": [{"celsius": 150, "log10_per_second": {"r²SCAN+rVV10": 7.3, "HSE06-D3(BJ)": 7.3, "rev-vdW-DF2": 8.6, "RPBE": 11.2, "ωB97M-V": 7.5}, "spread_in_decades": 1.3}, {"celsius": 250, "log10_per_second": {"r²SCAN+rVV10": 8.5, "HSE06-D3(BJ)": 8.5, "rev-vdW-DF2": 9.6, "RPBE": null, "ωB97M-V": 8.7}, "spread_in_decades": 1.1}, {"celsius": 350, "log10_per_second": {"r²SCAN+rVV10": 9.4, "HSE06-D3(BJ)": 9.3, "rev-vdW-DF2": 10.3, "RPBE": null, "ωB97M-V": 9.5}, "spread_in_decades": 1.0}]}, {"of": "Backwards from the path's end over the saddle. The molecule can desorb instead, so this doesn't rank gases by how readily they react.", "rates": [{"celsius": 150, "log10_per_second": {"r²SCAN+rVV10": 7.8, "HSE06-D3(BJ)": 8.4, "rev-vdW-DF2": 9.0, "RPBE": 10.4, "ωB97M-V": 8.4}, "spread_in_decades": 1.2}, {"celsius": 250, "log10_per_second": {"r²SCAN+rVV10": 8.9, "HSE06-D3(BJ)": 9.4, "rev-vdW-DF2": 9.9, "RPBE": 11.0, "ωB97M-V": 9.4}, "spread_in_decades": 1.0}, {"celsius": 350, "log10_per_second": {"r²SCAN+rVV10": 9.6, "HSE06-D3(BJ)": 10.0, "rev-vdW-DF2": 10.4, "RPBE": 11.4, "ωB97M-V": 10.0}, "spread_in_decades": 0.8}]}]}, "notes": ["The potential also found a route to the products apart with no saddle, whose top it puts at +0.0 eV, so the gas may be able to leave without crossing this one.", "The bond Al106–F26 is already made at the path's start, so the reagent is chemically bound there, and any barrier to that bond's forming is unknown."], "states": {"about": "All of these are r²SCAN+rVV10's, unless a key names another method. An atom's number is its place in the cell, and a bonded neighbour is any atom within about 1.3 times the sum of the covalent radii, which at a saddle can be a mere contact. Energies count from the surface before the step, with any arriving gas far away. An imaginary wavenumber is from DFT's curvature along a direction that the optimiser's model gave, so its size is a lower limit. A slab's gap and edges are those of the whole thin slab at its k-points, surface states and underside included, so they aren't the material's own. Where a molecule has no bound empty level, its LUMO is a state of its box. The dipole is the whole cell's, and is positive where its positive end is on top.", "in_order": [{"state": "the surface before the step", "is": "a minimum", "lengths_Å": {"F26–Zr91": 1.87}, "bonded_neighbours_Å": {"F26": "Zr91 1.87", "Zr91": "F26 1.87, F61 2.02, F31 2.03, F56 2.04, F35 2.05, F71 2.12"}, "bader_charges_e": {"F26": -0.65, "Zr91": 2.89}, "gap_eV": {"r²SCAN+rVV10": 5.57, "HSE06-D3(BJ)": 7.06}, "band_edges_from_the_vacuum_eV": {"r²SCAN+rVV10": {"highest_filled": -10.66, "lowest_empty": -5.09}, "HSE06-D3(BJ)": {"highest_filled": -11.84, "lowest_empty": -4.78}}, "dipole_e_Å": -0.31}, {"state": "the arriving gas", "is": "a molecule of AlC₂H₆Cl", "lengths_Å": {"Al106–Cl107": 2.11}, "bonded_neighbours_Å": {"Al106": "C112 1.94, C108 1.94, Cl107 2.11", "Cl107": "Al106 2.11"}, "bader_charges_e": {"Al106": 2.36, "Cl107": -0.85}, "homo_lumo_gap_eV": {"r²SCAN+rVV10": 5.82, "HSE06-D3(BJ)": 6.49}}, {"state": "the adsorbed complex", "is": "a minimum off the path, the lowest that was found with the gas whole, which may lie at another site", "energy_eV": -1.64, "lengths_Å": {"Al106–Cl107": 2.32, "Al106–F24": 1.83, "Cl107–Zr91": 2.6}, "bonded_neighbours_Å": {"F24": "Al106 1.83, Zr85 2.08", "Zr91": "F26 1.88, F61 2.06, F56 2.09, F31 2.13, F35 2.13, F71 2.15, Cl107 2.60", "Al106": "F24 1.83, C112 1.93, C108 1.94, Cl107 2.32", "Cl107": "Al106 2.32, Zr91 2.60"}, "bader_charges_e": {"F24": -0.82, "Zr91": 2.84, "Al106": 2.43, "Cl107": -0.74, "sum over the atoms from the gas": 0.19}, "gap_eV": {"r²SCAN+rVV10": 2.11, "HSE06-D3(BJ)": 3.06}, "dipole_e_Å": -0.21, "other_bonds_since_the_reactants": "F24–Al106 formed"}, {"state": "the path's start", "is": "a minimum", "energy_eV": -1.46, "lengths_Å": {"Cl107–Zr91": 2.54, "Al106–F26": 1.82, "Al106–Cl107": 2.35, "F26–Zr91": 2.09}}, {"state": "the saddle", "is": "a saddle", "energy_eV": -1.11, "lengths_Å": {"Cl107–Zr91": 2.39, "Al106–F26": 1.75, "Al106–Cl107": 3.17, "F26–Zr91": 2.18}, "angles_deg": {"Al106–Cl107–Zr91": 81, "F26–Zr91–Cl107": 78, "Cl107–Al106–F26": 64, "Zr91–F26–Al106": 135}, "imaginary_wavenumber_per_cm": 75, "bonded_neighbours_Å": {"F26": "Al106 1.75, Zr91 2.18", "Zr91": "F61 2.06, F56 2.06, F31 2.07, F71 2.11, F35 2.11, F26 2.18, Cl107 2.39", "Al106": "F26 1.75, C112 1.92, C108 1.92", "Cl107": "Zr91 2.39"}, "bader_charges_e": {"F26": -0.86, "Zr91": 2.83, "Al106": 2.4, "Cl107": -0.62}, "gap_eV": {"r²SCAN+rVV10": 2.9, "HSE06-D3(BJ)": 3.86}, "dipole_e_Å": 0.18}, {"state": "the path's end", "is": "a minimum", "energy_eV": -1.57, "lengths_Å": {"Cl107–Zr91": 2.33, "Al106–F26": 1.82, "Al106–Cl107": 4.22, "F26–Zr91": 2.14}, "bonded_neighbours_Å": {"F26": "Al106 1.82, Zr91 2.14", "Zr91": "F56 2.07, F61 2.09, F31 2.10, F71 2.13, F26 2.14, F35 2.16, Cl107 2.33", "Al106": "F26 1.82, F41 1.88, C112 1.94, C108 1.94", "Cl107": "Zr91 2.33"}, "bader_charges_e": {"F26": -0.85, "Zr91": 2.81, "Al106": 2.46, "Cl107": -0.56}, "gap_eV": {"r²SCAN+rVV10": 1.94, "HSE06-D3(BJ)": 2.91}, "dipole_e_Å": -0.21, "other_bonds_since_the_reactants": "F41–Al106 formed"}, {"state": "the surface after the step", "is": "a minimum", "lengths_Å": {"Cl107–Zr91": 2.32}, "bonded_neighbours_Å": {"Zr91": "F61 2.02, F31 2.03, F56 2.04, F35 2.05, F71 2.11, Cl107 2.32", "Cl107": "Zr91 2.32"}, "bader_charges_e": {"Zr91": 2.79, "Cl107": -0.57}, "gap_eV": {"r²SCAN+rVV10": 4.57, "HSE06-D3(BJ)": 5.57}, "band_edges_from_the_vacuum_eV": {"r²SCAN+rVV10": {"highest_filled": -9.6, "lowest_empty": -5.03}, "HSE06-D3(BJ)": {"highest_filled": -10.28, "lowest_empty": -4.71}}, "dipole_e_Å": -0.26}, {"state": "the leaving gas", "is": "a molecule of AlC₂H₆F", "lengths_Å": {"Al106–F26": 1.66}, "bonded_neighbours_Å": {"F26": "Al106 1.66", "Al106": "F26 1.66, C108 1.94, C112 1.94"}, "bader_charges_e": {"F26": -0.89, "Al106": 2.41}, "homo_lumo_gap_eV": {"r²SCAN+rVV10": 6.15, "HSE06-D3(BJ)": 6.7}}]}, "structures": {"about": "Positions in Å of the reacting groups and the atoms that hold them, with the vacuum along +z. The minima and saddles are r²SCAN+rVV10's. The slab is periodic in its plane, so two bonded atoms may be printed a cell apart.", "the path's start": "F26 10.85 6.09 17.18; F31 10.24 4.93 15.06; F35 14.16 5.23 15.17; F41 7.16 8.71 16.04; F56 12.31 7.37 15.35; F61 12.36 3.39 15.45; F71 12.27 5.48 13.62; Zr91 12.14 5.38 15.70; Al106 11.43 6.06 18.91; Cl107 13.32 5.07 17.93; C108 10.45 4.69 19.86; H109 10.99 4.35 20.75; H110 9.48 5.05 20.20; H111 10.27 3.81 19.24; C112 11.89 7.86 19.44; H113 12.52 7.88 20.33; H114 12.42 8.40 18.65; H115 10.99 8.44 19.67", "the saddle": "F26 10.53 6.75 16.56; F31 10.16 4.85 15.06; F35 14.10 5.21 15.33; F41 7.96 8.63 16.31; F56 12.50 7.39 15.24; F61 12.31 3.42 15.39; F71 12.25 5.46 13.60; Zr91 12.04 5.43 15.70; Al106 9.79 6.94 18.13; Cl107 12.38 5.13 18.04; C108 8.51 5.56 18.52; H109 8.50 5.31 19.58; H110 7.50 5.89 18.25; H111 8.70 4.65 17.95; C112 10.42 8.52 19.04; H113 10.23 8.48 20.11; H114 11.49 8.68 18.88; H115 9.91 9.40 18.65", "the path's end": "F26 10.58 6.72 16.69; F31 10.10 4.93 15.06; F35 14.10 5.23 15.21; F41 8.50 8.50 16.37; F56 12.51 7.42 15.25; F61 12.27 3.44 15.27; F71 12.21 5.51 13.61; Zr91 12.02 5.46 15.74; Al106 9.36 7.56 17.75; Cl107 12.69 4.97 17.92; C108 8.09 6.22 18.36; H109 8.26 5.98 19.41; H110 7.06 6.57 18.28; H111 8.14 5.28 17.80; C112 10.24 8.89 18.84; H113 9.89 8.83 19.88; H114 11.32 8.76 18.86; H115 10.05 9.91 18.49", "the deeper bound state": "F24 -3.53 4.21 15.98; F26 -1.05 4.30 16.94; F31 -1.64 5.62 14.93; F35 2.36 5.18 15.21; F56 0.36 7.40 15.32; F61 0.56 3.42 15.18; F71 0.52 5.53 13.61; Zr91 0.31 5.37 15.75; Al106 -2.73 4.52 17.61; Cl107 1.20 5.96 17.84; C108 -3.18 3.01 18.74; H109 -3.16 3.30 19.79; H110 -4.17 2.63 18.52; H111 -2.48 2.18 18.62; C112 -2.81 6.41 18.04; H113 -3.83 6.80 18.04; H114 -2.40 6.59 19.04; H115 -2.24 7.05 17.36"}, "run_times": ["search for a molecule's low forms with the learned potential OrbMol-v2, 2 runs (10 atoms): 18 to 21 s each on 8 vCPUs (AMD EPYC).", "search for the step's paths with the learned potential PET-MAD and D3(BJ) (115 atoms): 3,002 s on 16 vCPUs (Intel Xeon).", "r²SCAN+rVV10 relaxation, with the learned potential PET-MAD choosing the steps, 13 runs (105 to 115 atoms): 55 to 214 s each on 16 vCPUs (AMD EPYC, Intel Xeon).", "r²SCAN+rVV10 single point, with a search for lower electronic states, 16 runs (105 to 115 atoms): 103 to 310 s each on 16 vCPUs (AMD EPYC, Intel Xeon, Intel Xeon 6975P-C).", "r²SCAN+rVV10 relaxation of a molecule in the DFT code, with the learned potential PET-MAD choosing the steps, 3 runs (10 atoms): 19 to 51 s each on 8 vCPUs (AMD EPYC, Intel Xeon).", "r²SCAN+rVV10 single point of a molecule in the DFT code, with a search for lower electronic states, 5 runs (10 atoms): 26 to 67 s each on 8 vCPUs (AMD EPYC, Intel Xeon).", "r²SCAN+rVV10 search for saddles and their ends in the DFT code, with the learned potential PET-MAD choosing the steps (115 atoms): 2,773 s on 16 vCPUs (Intel Xeon).", "rev-vdW-DF2 single point of a molecule in the DFT code, with a search for lower electronic states, 4 runs (10 atoms): 18 to 49 s each on 8 vCPUs (AMD EPYC, Intel Xeon).", "RPBE single point of a molecule in the DFT code, with a search for lower electronic states, 4 runs (10 atoms): 11 to 24 s each on 8 vCPUs (AMD EPYC, Intel Xeon).", "HSE06-D3(BJ) single point of a molecule in the DFT code, with a search for lower electronic states, 4 runs (10 atoms): 29 to 64 s each on 8 vCPUs (AMD EPYC, Intel Xeon).", "ωB97M-V single point of a molecule in the DFT code, with a search for lower electronic states, 2 runs (10 atoms): 50 to 178 s each on 8 vCPUs (AMD EPYC, Intel Xeon).", "rev-vdW-DF2 single point, with a search for lower electronic states, 4 runs (105 to 115 atoms): 73 to 114 s each on 16 vCPUs (AMD EPYC, Intel Xeon).", "RPBE single point, with a search for lower electronic states, 4 runs (105 to 115 atoms): 38 to 66 s each on 16 vCPUs (AMD EPYC, Intel Xeon).", "HSE06-D3(BJ) single point, with a search for lower electronic states, 4 runs (105 to 115 atoms): 17 to 22 s each on one H100.", "ωB97M-V single point, with a search for lower electronic states (105 atoms): 3,645 s on 16 vCPUs (Intel Xeon).", "rev-vdW-DF2 single points on 4 structures in the DFT code, with a search for lower electronic states (115 atoms): 600 s on 16 vCPUs (Intel Xeon).", "RPBE single points on 4 structures in the DFT code, with a search for lower electronic states (115 atoms): 146 s on 16 vCPUs (AMD EPYC).", "HSE06-D3(BJ) single points on 4 structures in the DFT code, with a search for lower electronic states (115 atoms): 69 s on one H100.", "ωB97M-V single points on 4 structures in the DFT code, with a search for lower electronic states (115 atoms): 166 s on one H100.", "r²SCAN+rVV10 force constants by finite differences in the DFT code, 5 runs (105 to 115 atoms): 566 to 2,796 s each on 16 vCPUs (AMD EPYC, Intel Xeon).", "r²SCAN+rVV10 force constants by finite differences in the DFT code, 2 runs (10 atoms): 241 to 583 s each on 8 vCPUs (AMD EPYC, Intel Xeon).", "search for bound states with the learned potential PET-MAD and D3(BJ) (115 atoms): 274 s on 16 vCPUs (AMD EPYC).", "ωB97M-V single point, with a search for lower electronic states, 3 runs (105 to 115 atoms): 43 to 59 s each on one H100.", "search for low forms with the learned potential PET-MAD and D3(BJ) (105 atoms): 973 s on 16 vCPUs (AMD EPYC).", "r²SCAN+rVV10 relaxation of a molecule in the DFT code, with the learned potential OrbMol-v2 choosing the steps, 2 runs (10 atoms): 19 to 28 s each on 16 vCPUs (AMD EPYC).", "a run of the DFT code that needed more memory, 2 runs (10 atoms): 33 to 49 s each on 8 vCPUs (AMD EPYC).", "ωB97M-V single point of a molecule in the DFT code, with a search for lower electronic states, 2 runs (10 atoms): 17 to 19 s each on one H200."]}